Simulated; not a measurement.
{"formula": "Pd2ZrIn", "space_group": "Fm-3m", "property": "relaxed structure and ground state", "method": {"name": "BEEF-vdW", "program": "VASP 6.6.1", "in_general": "The crystal is relaxed with density functional theory in VASP, a plane-wave PAW code, using BEEF-vdW, a nonlocal van der Waals functional that was trained on molecules, solids and surfaces, with spin. DFT starts from a learned potential's guess (PET-MAD or PET-OMat) where that lies near the starting structure, and from the starting structure too where the guess goes far. A few collinear magnetic orders are tried wherever a moment survives, and the relaxation keeps the starting symmetry unless such an order lowers it. All this is at 0 K, for perfectly ordered crystals, without zero-point energy, spin–orbit coupling or a Hubbard U. VASP gives the energies, forces and stresses, and our own optimiser moves the atoms and the cell, with the stress corrected for the finite cutoff."}, "structure": {"cell": {"a": 6.664}, "sites": [["Pd", "8c", 0.25, 0.25, 0.25], ["Zr", "4a", 0, 0, 0], ["In", "4b", 0.5, 0.5, 0.5]], "relaxed_in": "BEEF-vdW", "starting_structure": "a calculated one from the Materials Cloud three-dimensional crystals database, as copied in the data set Massive Atomic Diversity", "before_relaxation": {"space_group": "Fm-3m", "cell": {"a": 6.531}, "sites": [["Pd", "8c", 0.25, 0.25, 0.25], ["Zr", "4a", 0, 0, 0], ["In", "4b", 0.5, 0.5, 0.5]]}}, "values": {"volume_Å3_per_atom": 18.5, "density_g_per_cm3": 9.4, "formation_energy_eV_per_atom": -0.666, "band_gap_eV": 0.0, "magnetic_order": "none"}, "notes_on_the_results": {"notes": ["Relaxed Pd₂ZrIn: space group Fm-3m, 4 atoms in the primitive cell, 18.50 Å³ per atom, 9.40 g/cm³", "Neighbours: Pd has 4 Zr at 2.89 Å, 4 In at 2.89 Å and 6 Pd at 3.33 Å. Zr has 8 Pd at 2.89 Å and 6 In at 3.33 Å. In has 8 Pd at 2.89 Å and 6 Zr at 3.33 Å.", "Formation energy: −0.666 eV per atom, from fcc Pd (space group Fm-3m, ferromagnetic in BEEF-vdW, unlike the real metal), hcp Zr (space group P6_3/mmc) and tetragonal In (space group I4/mmm).", "Magnetism: no moments. No lower state came from starting with parallel spins.", "Band gap (BEEF-vdW): none, so it is a metal. The density of states at the Fermi level, averaged over about 0.1 eV, is 0.74 per eV per atom."]}, "run_times": {"this_calculation": ["VASP, BEEF-vdW single point, 3 runs (4 atoms, light settings): from 18 s (7×7×7 k-mesh) to 49 s (7×7×7 k-mesh, spin-polarised) on 16 vCPUs, summing to 87 s.", "The learned potential PET-OMat, finite-difference Hessian to precondition DFT's relaxation, 2 runs (4 atoms): 8 to 9 s each on 4 vCPUs (Intel Xeon).", "VASP, BEEF-vdW relaxation, 2 runs (4 atoms, 3 steps): 61 s (7×7×7 k-mesh) and 1.9 min (12×12×12 k-mesh) on 16 vCPUs (Intel Xeon).", "VASP, BEEF-vdW single point with band energies (4 atoms, 9×9×9 k-mesh, bands at 68 k-points): 55 s on 16 vCPUs (AMD EPYC).", "Together these used 86 vCPU-minutes."]}}